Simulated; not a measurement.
{"formula": "Ba2Sr2Zn3", "space_group": "R-3m", "property": "relaxed structure and formation energy", "method": {"name": "r²SCAN", "program": "dft", "known_error": "On alloys and other crystals with few anions or none in our tests, it missed measured formation enthalpies by 0.05 eV per atom and volumes by 1.5% on average. Its competing phases and elements may have used any of our builds. Put on one zero, their energies agreed within 0.13 meV per atom in nine of ten, but about one magnetic run in fifty ended in another state."}, "notes": ["A learned potential took the relaxation's first steps, and DFT finished it. No distortion of lower symmetry was looked for, except any that an order of spins or orbitals brings, so the crystal may be unstable against one.", "The hull is built from a list of measured and predicted phases of these elements, in the same method. Most of those were relaxed by a learned potential and then loosely by DFT, which in a few left the potential's cell as it was.", "The states at the Fermi level are averaged over about 0.1 eV.", "A label such as Zn1 counts that element's sites, in the structure's order.", "The formation energy is relative to bcc Ba, fcc Sr (ferromagnetic in r²SCAN, unlike the real metal; the moments lower that metal by about 8 meV per Sr atom) and hcp Zn.", "Our list of phases has no other structure of this formula, so none was compared."], "caution": "Some of these results are doubtful; see the notes after them.", "structure": {"cell": {"a": 5.588, "c": 28.022}, "sites": [["Ba", "6c", 0, 0, 0.1228], ["Sr", "6c", 0, 0, 0.3715], ["Zn", "3a", 0, 0, 0], ["Zn", "6c", 0, 0, 0.2545]], "relaxed_in": "r²SCAN", "before_relaxation": {"source": "a calculated one from the Alexandria database", "space_group": "R-3m", "cell": {"a": 5.627, "c": 28.355}, "sites": [["Ba", "6c", 0, 0, 0.1222], ["Sr", "6c", 0, 0, 0.3712], ["Zn", "3a", 0, 0, 0], ["Zn", "6c", 0, 0, 0.254]]}}, "values": {"formation_energy_eV_per_atom": -0.118, "energy_above_hull_meV_per_atom": 61, "cohesive_energy_eV_per_atom": 1.84, "band_gap_eV": 0.0, "states_at_fermi_level_per_eV_per_atom": 0.9, "unenhanced_sommerfeld_coefficient_mJ_per_K2_per_mol_of_atoms": 2.13, "density_g_per_cm3": 4.25, "volume_Å3_per_atom": 36.09, "magnetic_order": "ferromagnetic", "kind_of_order_is_decided_in_this_method": false, "net_moment_μB_per_formula_unit": 0.29, "dimensions_of_bonding": 3, "is_polar": false, "nearest_neighbours_Å": {"Sr–Zn": 3.28, "Ba–Zn": 3.44}, "neighbours": {"Ba": "5 Zn (1 at 3.44, 3 at 3.45 and 1 at 3.69 Å), 3 Sr at 4.00 Å and 3 Ba at 4.06 Å", "Sr": "7 Zn (1 at 3.28, 3 at 3.40 and 3 at 3.42 Å), 3 Sr at 3.87 Å and 3 Ba at 4.00 Å", "Zn1": "6 Sr at 3.40 Å and 2 Ba at 3.44 Å", "Zn2": "4 Sr (1 at 3.28 and 3 at 3.42 Å) and 4 Ba (3 at 3.45 and 1 at 3.69 Å)"}, "shortest_distances_of_other_pairs_Å": {"Zn–Zn": 3.91}, "lowest_mixture_of_other_formulas": [{"formula": "SrZn", "space_group": "Pnma", "share_of_atoms": 0.571, "formation_energy_eV_per_atom": -0.201, "structure_is_from": "the Materials Project"}, {"formula": "Ba2Zn", "space_group": "I4/mmm", "share_of_atoms": 0.429, "formation_energy_eV_per_atom": -0.149, "structure_is_from": "the Materials Project"}], "energy_above_that_mixture_meV_per_atom": 61}, "notes_on_the_results": {"notes": ["The magnetic order is undecided, since the lowest states are too close to rank with confidence. DFT often gives a metal weak moments that the real one lacks, so this one's may not be real."]}, "run_times": {"relaxation_and_ground_state": ["The learned potential PET-MAD, first guess at the structure, which DFT may not use (7 atoms): 11 s on 4 vCPUs (AMD EPYC).", "r²SCAN single point, 8 runs (7 atoms): from 11 s to 35 s (both of those: 200 k-points, spin-polarised, light settings) on 4 vCPUs, summing to 3.1 min.", "r²SCAN single point, 4 runs (14 atoms, spin-polarised, light settings): from 11 s (98 k-points) to 27 s (100 k-points) on 16 vCPUs, summing to 80 s.", "r²SCAN relaxation, 3 runs (7 atoms): from 9 s (392 k-points, 4 steps) to 29 s (392 k-points, spin-polarised, 4 steps) on 16 vCPUs, summing to 55 s.", "r²SCAN single point with band energies (7 atoms, 392 k-points, bands at 98 k-points, spin-polarised): 31 s on 16 vCPUs (Intel Xeon).", "Together these used 57 vCPU-minutes."]}}